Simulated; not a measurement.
{"material": "amorphous SiO₂/largely crystalline HfO₂ with an oxide layer of 75% Pa and 25% Eu", "family": "dipole layers between amorphous silica and largely crystalline hafnia", "design": {"dopant": "Pa", "codopant": "Eu", "share": 25}, "added_cations_1e14_per_cm2": {"Eu": 1.81, "Pa": 5.44}, "method": "Learned potentials made this structure. NEP89 quenched the two films, and PET-MAD relaxed them, and then, with every mass set to 25 u, melted the middle of the stack at 5000 K, held it at 3200 K for 4.5 ps, cooled it to 1400 K in 9 ps and then to 100 K, and relaxed it. r²SCAN in VASP at 420 eV (PAW, Γ point, dipole correction) then relaxed it for up to 12 steps, towards 0.12 eV/Å. Atoms tagged 0 stayed where the potentials put them, and those tagged 2 moved as one body. A threshold shift is the vacuum step of a blank, which is the same stack with a layer of HfO₂, less this stack's. The learned potential is poor for open 4f shells, so it melted Y in place of Eu, and only the DFT relaxation tells the two apart. There Eu is trivalent, with its 4f electrons held in the core, so their levels are left out of the gap. Our DFT code has no PAW file of Eu, Gd or Yb with 4f in the core, so VASP calculated these cells. The undoped ones are our DFT code's.", "check_against_measurements": "This method missed its check: for six elements, differences between mean shifts were 0.32 V off, where 0.25 was allowed and predicting no change gives 0.44. That supports a large change's direction, and not its size. The other quantities are unchecked. No measured shift was compared for Eu. No measured shift was compared for Pa.", "limits": "There is no silicon channel, gate metal or fixed charge, and the layer was put at the interface by hand. The potentials have no explicit long-range electrostatics. PET-MAD's energies favour large dipoles more than r²SCAN's do, so it probably exaggerates differences between layers. The slab's free faces can set its gap. The melt's height is fixed by an assumed volume for each oxide, which the added thickness mostly repeats.", "note": "This is one small glass. Its step scatters from glass to glass by 0.6 to 1.2 V, depending on the layer, so only the mean of many is a prediction. A state's shares are of its weight inside VASP's PAW spheres, and another division would give other shares.", "zero_of_the_shifts": "The blank only adds HfO₂ to HfO₂, which should shift nothing, yet its vacuum step lies 0.26 ± 0.05 V from that of the stack with no layer, for an unknown cause. So the zero of these shifts is unsure by about that much, and those from the blank were mostly more negative than the measured ones.", "threshold_shift_of_all_cells_V": {"mean": -0.34, "standard_error": 0.055, "cells": 128, "mean_from_the_stack_with_no_layer": -0.075}, "r2SCAN": {"vacuum_step_hafnia_less_silica_eV": -1.946, "slab_gap_eV": 3.004, "highest_filled_state_shares": {"Si": 0.0, "O": 0.87, "Hf": 0.0, "Pa": 0.04, "Eu": 0.09}, "lowest_empty_state_shares": {"Si": 0.0, "O": 0.02, "Hf": 0.01, "Pa": 0.97, "Eu": 0.0}, "threshold_shift_V": 0.573, "largest_force_left_eV_per_angstrom": 0.108, "dopants": {"Eu": {"effective_coordination_number": 5.22, "oxygen_bond_angstrom": 2.282, "share_of_its_oxygens_on_Si": 0.64, "share_of_its_oxygens_on_Hf": 0.0}, "Pa": {"effective_coordination_number": 5.32, "oxygen_bond_angstrom": 2.184, "share_of_its_oxygens_on_Si": 0.47, "share_of_its_oxygens_on_Hf": 0.4}}, "Si_O_Si_bridges": 39, "oxygens_on_one_Si": 18, "O_O_bonds": 0}, "structure_from_the_learned_potentials": {"cell_angstrom": [10.5, 10.5, 30.0], "elements": "Si Si Si O Si O Si O O O O Si Si Si Si O O Si O Si Si O O Si O Si O O Si O O Si O Si O Si Si O Si Si Si O O O O O O O O Si O O O O Si O O O O O O O O O O O O O O O O O O Hf Hf O O O O O O O O O Hf O O O O O O O O Hf O O O Hf O Hf O O Hf O Hf Hf Hf O O O Hf O O Hf Hf O O Hf O O Hf Hf O O O Hf Hf O O Hf Hf O Hf O O O O Hf Hf O O Hf O O O O O O O O O O Pa Pa Pa O Pa O O O O Pa Pa O O O O O Eu Eu", "tags": "10111100011101110101110110100110100001000111000001010100100100000101011121111211211122212221211122121122112222222211222211212111121121211212122111111111111111111111111111", "positions_angstrom": [[0.308, 5.623, 13.516], [4.583, 10.281, 6.307], [4.435, 6.342, 10.627], [9.058, 9.955, 12.224], [5.142, 3.376, 13.53], [8.901, 6.746, 10.522], [7.96, 3.932, 8.693], [3.571, 0.845, 5.549], [2.392, 4.998, 7.811], [1.14, 6.977, 13.349], [5.757, 6.888, 9.842], [3.688, 7.063, 17.572], [2.43, 1.911, 6.066], [2.259, 1.173, 11.138], [4.306, 3.173, 10.6], [2.981, 0.458, 9.881], [4.439, 0.126, 7.91], [6.852, 2.713, 15.703], [9.932, 1.533, 7.566], [8.731, 5.327, 11.306], [9.904, 10.35, 10.901], [4.455, 6.952, 12.108], [4.771, 2.489, 9.088], [8.351, 9.48, 13.606], [4.53, 4.74, 10.487], [3.667, 1.329, 8.712], [3.072, 6.698, 9.892], [2.744, 3.464, 5.638], [8.448, 7.494, 6.864], [8.581, 7.915, 14.032], [0.663, 0.844, 11.144], [3.612, 7.319, 6.594], [10.054, 5.031, 12.184], [7.721, 10.218, 6.126], [0.664, 5.128, 5.946], [2.115, 6.365, 8.643], [6.062, 6.389, 8.333], [6.622, 3.042, 14.135], [2.249, 4.91, 6.186], [8.604, 1.15, 8.419], [9.87, 1.815, 5.962], [2.723, 2.754, 10.815], [1.48, 4.613, 14.119], [10.395, 8.944, 10.235], [9.361, 3.34, 5.624], [0.924, 1.578, 5.497], [7.606, 2.42, 8.234], [9.434, 7.773, 8.142], [8.337, 8.736, 5.824], [9.997, 7.503, 9.606], [4.711, 6.505, 7.473], [5.084, 2.792, 11.991], [7.852, 10.403, 7.738], [3.481, 5.951, 16.414], [9.651, 4.77, 6.368], [9.295, 4.494, 7.941], [0.68, 6.435, 9.361], [6.132, 10.405, 5.78], [3.072, 6.178, 5.538], [7.472, 5.589, 12.307], [4.128, 8.732, 6.008], [7.008, 7.414, 7.558], [8.808, 6.131, 6.034], [6.715, 4.896, 8.322], [2.352, 7.602, 7.604], [4.75, 7.805, 14.557], [8.712, 0.802, 5.382], [8.976, 10.429, 14.766], [2.51, 1.845, 7.693], [8.927, 0.717, 9.928], [4.059, 2.694, 14.56], [7.089, 10.437, 18.744], [8.67, 1.627, 24.544], [3.307, 6.8, 20.497], [8.349, 10.385, 20.534], [2.021, 8.543, 20.677], [4.653, 10.323, 19.261], [8.64, 3.378, 22.59], [5.954, 3.828, 16.557], [9.877, 3.296, 19.052], [0.986, 8.613, 24.618], [1.985, 5.235, 20.452], [7.318, 5.136, 20.283], [9.826, 8.61, 20.89], [4.795, 5.115, 23.074], [8.674, 8.619, 24.554], [8.637, 10.366, 22.598], [2.06, 1.633, 20.698], [5.914, 3.368, 22.778], [3.424, 1.62, 24.556], [8.643, 6.877, 22.588], [1.982, 3.3, 18.798], [0.67, 6.871, 22.788], [3.26, 3.474, 20.478], [4.698, 3.705, 18.959], [9.748, 5.098, 20.918], [3.426, 8.61, 24.544], [7.384, 6.868, 24.17], [9.808, 1.586, 20.921], [10.05, 5.123, 23.075], [9.907, 8.655, 17.055], [3.478, 10.272, 15.21], [7.379, 3.373, 24.17], [3.391, 6.849, 22.596], [8.498, 6.88, 20.409], [3.079, 10.35, 20.475], [10.05, 8.618, 23.087], [3.385, 10.372, 22.599], [3.386, 3.359, 22.59], [3.424, 5.106, 24.55], [10.051, 1.621, 23.082], [0.984, 1.621, 24.612], [0.981, 5.121, 24.608], [7.382, 10.37, 24.178], [5.866, 8.646, 19.173], [0.56, 4.997, 17.109], [0.662, 3.371, 22.792], [2.135, 10.366, 24.188], [6.235, 8.616, 24.602], [0.664, 10.368, 22.804], [8.402, 3.299, 20.466], [6.552, 5.02, 18.408], [6.229, 5.119, 24.599], [7.234, 1.569, 20.764], [8.671, 5.127, 24.541], [0.494, 4.966, 19.126], [5.721, 1.636, 19.21], [4.408, 1.666, 17.504], [1.999, 2.64, 16.197], [2.134, 6.862, 24.181], [0.583, 8.665, 19.183], [4.625, 8.408, 20.846], [4.794, 1.62, 23.08], [7.246, 7.142, 18.62], [6.232, 1.626, 24.603], [7.282, 8.625, 20.669], [10.061, 6.828, 19.04], [4.802, 8.614, 23.077], [0.614, 1.584, 19.232], [5.91, 10.37, 22.794], [6.881, 6.354, 15.393], [2.134, 3.367, 24.179], [5.916, 6.865, 22.779], [4.558, 1.792, 20.877], [6.7, 9.464, 13.586], [9.73, 10.345, 19.058], [2.867, 0.73, 12.517], [0.144, 2.192, 14.358], [2.324, 7.311, 18.467], [4.427, 5.142, 21.058], [7.181, 3.079, 18.797], [6.466, 1.135, 16.003], [10.452, 3.52, 15.773], [3.719, 3.453, 16.9], [8.759, 0.162, 16.828], [10.432, 1.353, 17.187], [8.672, 6.986, 16.276], [8.385, 2.636, 16.16], [7.214, 9.03, 16.385], [4.56, 8.424, 17.304], [8.332, 4.119, 10.278], [5.318, 9.751, 15.514], [6.348, 6.914, 13.449], [8.262, 5.238, 17.345], [4.87, 4.974, 13.669], [1.756, 10.353, 18.887], [4.692, 6.489, 18.801], [9.687, 5.552, 14.738], [3.068, 6.305, 14.058], [2.246, 1.377, 14.373]]}, "structure_after_r2SCAN": {"cell_angstrom": [10.5, 10.5, 30.0], "elements": "Si Si Si O Si O Si O O O O Si Si Si Si O O Si O Si Si O O Si O Si O O Si O O Si O Si O Si Si O Si Si Si O O O O O O O O Si O O O O Si O O O O O O O O O O O O O O O O O O Hf Hf O O O O O O O O O Hf O O O O O O O O Hf O O O Hf O Hf O O Hf O Hf Hf Hf O O O Hf O O Hf Hf O O Hf O O Hf Hf O O O Hf Hf O O Hf Hf O Hf O O O O Hf Hf O O Hf O O O O O O O O O O Pa Pa Pa O Pa O O O O Pa Pa O O O O O Eu Eu", "tags": "10111100011101110101110110100110100001000111000001010100100100000101011121111211211122212221211122121122112222222211222211212111121121211212122111111111111111111111111111", "positions_angstrom": [[0.402, 5.57, 13.502], [4.583, 10.281, 6.307], [4.459, 6.258, 10.653], [9.033, 9.889, 12.197], [5.372, 3.108, 13.518], [8.902, 6.708, 10.514], [7.96, 3.932, 8.693], [3.571, 0.845, 5.549], [2.392, 4.998, 7.811], [1.249, 6.926, 13.425], [5.762, 6.83, 9.862], [4.025, 6.657, 17.54], [2.43, 1.911, 6.066], [2.28, 1.086, 11.171], [4.365, 3.083, 10.645], [2.955, 0.45, 9.854], [4.439, 0.126, 7.91], [7.165, 2.364, 15.648], [9.932, 1.533, 7.566], [8.806, 5.267, 11.268], [9.907, 10.333, 10.898], [4.543, 6.784, 12.175], [4.771, 2.489, 9.088], [8.477, 9.248, 13.572], [4.555, 4.655, 10.591], [3.667, 1.329, 8.712], [3.1, 6.621, 9.906], [2.744, 3.464, 5.638], [8.448, 7.494, 6.864], [8.619, 7.627, 13.8], [0.676, 0.798, 11.196], [3.612, 7.319, 6.594], [10.144, 5.047, 12.151], [7.721, 10.218, 6.126], [0.664, 5.128, 5.946], [2.115, 6.365, 8.643], [6.062, 6.389, 8.333], [6.857, 2.678, 14.084], [2.249, 4.91, 6.186], [8.604, 1.15, 8.419], [9.87, 1.815, 5.962], [2.797, 2.669, 10.971], [1.554, 4.488, 14.024], [10.399, 8.93, 10.23], [9.361, 3.34, 5.624], [0.924, 1.578, 5.497], [7.606, 2.42, 8.234], [9.434, 7.773, 8.142], [8.337, 8.736, 5.824], [9.994, 7.495, 9.601], [4.711, 6.505, 7.473], [5.241, 2.616, 11.96], [7.852, 10.403, 7.738], [3.778, 5.581, 16.36], [9.651, 4.77, 6.368], [9.295, 4.494, 7.941], [0.69, 6.441, 9.375], [6.132, 10.405, 5.78], [3.072, 6.178, 5.538], [7.528, 5.368, 12.273], [4.128, 8.732, 6.008], [7.008, 7.414, 7.558], [8.808, 6.131, 6.034], [6.715, 4.896, 8.322], [2.352, 7.602, 7.604], [5.015, 7.534, 14.642], [8.712, 0.802, 5.382], [9.286, 10.014, 14.77], [2.51, 1.845, 7.693], [8.949, 0.715, 9.927], [4.318, 2.378, 14.556], [7.419, 10.086, 18.702], [9.002, 1.252, 24.447], [3.644, 6.42, 20.422], [8.694, 10.044, 20.457], [2.353, 8.178, 20.587], [4.988, 9.966, 19.186], [8.972, 3.003, 22.492], [6.266, 3.457, 16.521], [10.227, 2.936, 18.994], [1.318, 8.238, 24.52], [2.331, 4.87, 20.34], [7.674, 4.764, 20.198], [10.162, 8.271, 20.792], [5.127, 4.74, 22.977], [9.006, 8.244, 24.456], [8.97, 9.991, 22.5], [2.395, 1.26, 20.594], [6.247, 2.994, 22.68], [3.757, 1.245, 24.459], [8.975, 6.502, 22.491], [2.337, 2.939, 18.708], [1.002, 6.497, 22.691], [3.599, 3.104, 20.4], [5.043, 3.272, 18.901], [10.087, 4.744, 20.838], [3.758, 8.235, 24.447], [7.716, 6.493, 24.073], [10.142, 1.222, 20.843], [10.382, 4.748, 22.978], [10.178, 8.358, 17.054], [3.712, 9.848, 15.294], [7.711, 2.998, 24.073], [3.723, 6.474, 22.499], [8.83, 6.506, 20.341], [3.402, 9.973, 20.387], [10.382, 8.243, 22.99], [3.717, 9.997, 22.502], [3.718, 2.985, 22.493], [3.756, 4.731, 24.453], [10.383, 1.246, 22.985], [1.316, 1.246, 24.515], [1.313, 4.746, 24.511], [7.714, 9.995, 24.081], [6.237, 8.33, 19.121], [0.876, 4.737, 17.063], [0.995, 2.996, 22.694], [2.467, 9.992, 24.09], [6.567, 8.241, 24.504], [0.996, 9.993, 22.707], [8.741, 2.924, 20.389], [6.872, 4.615, 18.346], [6.561, 4.744, 24.502], [7.561, 1.206, 20.694], [9.003, 4.752, 24.444], [0.815, 4.616, 19.046], [6.04, 1.283, 19.137], [4.694, 1.293, 17.392], [2.247, 2.508, 16.085], [2.466, 6.488, 24.084], [0.9, 8.313, 19.102], [4.968, 8.025, 20.74], [5.126, 1.245, 22.982], [7.555, 6.769, 18.533], [6.564, 1.251, 24.506], [7.641, 8.26, 20.585], [10.36, 6.478, 18.966], [5.134, 8.239, 22.98], [0.964, 1.236, 19.136], [6.242, 9.995, 22.696], [7.11, 6.112, 15.477], [2.466, 2.992, 24.081], [6.248, 6.49, 22.682], [4.885, 1.414, 20.798], [6.826, 9.332, 13.72], [10.055, 10.055, 18.96], [2.925, 0.472, 12.474], [0.402, 1.971, 14.277], [2.661, 6.959, 18.412], [4.756, 4.758, 20.976], [7.525, 2.694, 18.735], [6.844, 0.792, 16.037], [10.711, 3.326, 15.659], [4.01, 3.11, 16.856], [9.101, -0.109, 16.804], [10.8, 1.057, 17.08], [8.857, 6.706, 16.384], [8.725, 2.314, 16.028], [7.546, 8.709, 16.42], [4.927, 8.011, 17.321], [8.409, 4.06, 10.258], [5.594, 9.452, 15.626], [6.516, 6.654, 13.495], [8.576, 4.842, 17.312], [5.141, 4.719, 13.712], [2.074, 9.982, 18.811], [4.99, 5.989, 18.725], [9.844, 5.408, 14.774], [3.22, 6.124, 14.04], [2.418, 0.926, 14.442]]}, "run_times": ["melt and quench of 2 cells with the learned potential PET-MAD, 64 runs (170 atoms): 2,748 to 5,863 s each on 4 vCPUs (AMD EPYC, Intel Xeon).", "r²SCAN relaxation in VASP, 128 runs (170 atoms): 1,240 to 6,112 s each on 16 vCPUs (AMD EPYC, Intel Xeon).", "HSE06 single point in VASP, 4 runs (170 atoms): 1,778 to 3,280 s each on 16 vCPUs (AMD EPYC)."]}